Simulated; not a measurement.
{"formula": "BaMg8Zn4", "space_group": "I4/mmm", "property": "electric field gradients and quadrupole couplings", "method": {"name": "r²SCAN", "program": "dft", "known_error": "In our tests on 74 crystals, 83 quadrupole couplings of various elements lay typically 10% from the measured ones, and within 25% four times in five, though small ones can be far off."}, "caution": "Some of these results are doubtful; see the notes after them.", "values": {"sites": null}, "structure": {"cell": {"a": 10.011, "c": 5.53}, "sites": [["Ba", "2a", 0, 0, 0], ["Mg", "8i", 0.3521, 0, 0], ["Mg", "8j", 0.2786, 0.5, 0], ["Zn", "8f", 0.25, 0.25, 0.25]], "relaxed_in": "r²SCAN", "starting_structure": "a calculated one from the Alexandria database"}, "ground_state": {"method": "r²SCAN", "program": "dft", "energy_above_hull_meV_per_atom": 27, "magnetic_order": "none"}, "notes_on_the_results": {"notes": ["The gradients are for atoms at rest. Vzz is the tensor's principal value of largest size, in 10²¹ V/m², and η its asymmetry. C_Q is the size of eQVzz/h, for ⁶⁷Zn, which has spin 5/2 and Q = +122 mb (Stone, IAEA, INDC(NDS)-0833, 2021). A site's number counts its element's sites in the structure's order. None is given as a value, since a gradient at Zn didn't settle.", "The gradient at Zn didn't settle, since its Vzz of about −0.60 changes by 0.36 on a coarser mesh of k-points.", "Vzz at other sites: Ba +1.31, Mg1 −0.11, Mg2 −0.63 (with η = 0.87, so of unsure sign).", "At another element's site that isn't called unsure, a coarser mesh of k-points may change the gradient by up to a quarter, or by 0.04 × 10²¹ V/m² where it is small."]}, "run_times": {"this_property": ["r²SCAN single point with electric field gradients (13 atoms, 768 k-points): 12 s on 16 vCPUs (AMD EPYC).", "r²SCAN single point with electric field gradients (13 atoms, 320 k-points): 20 s on 4 vCPUs (AMD EPYC).", "Together these used 4.5 vCPU-minutes."]}}